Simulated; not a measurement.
{"formula": "Sn4BiSbTe2", "space_group": "P2/m", "property": "plasma frequency and Fermi velocity", "method": {"name": "r²SCAN+rVV10", "program": "The DFT code and BoltzTraP2 26.3.1", "known_error": "In our tests on 28 metals, its plasma frequencies missed the measured ones by 13% in the median and were mostly too high, most of all in the magnets Fe and FeSn, at 1.7 and 2.6 times the measured."}, "notes": ["BoltzTraP2 interpolated the bands from 13856 irreducible k-points. The sums over the Fermi surface are at 300 K, without spin–orbit coupling. The plasma frequency is Drude's, unscreened. All electrons are taken to have one mean free path λ, which isn't calculated. Correlations that make electrons heavier are left out."], "values": {"plasma_frequency_eV": 6.57, "rms_fermi_velocity_1e5_m_per_s": 9.11, "resistivity_times_mean_free_path_1e-16_ohm_m2": 11.2, "lowest_plasma_frequency_eV": 6.09, "highest_plasma_frequency_eV": 6.93, "resistivity_times_mean_free_path_along_best_axis_1e-16_ohm_m2": 10.6, "resistivity_times_mean_free_path_along_worst_axis_1e-16_ohm_m2": 12.4}, "structure": {"cell": {"a": 7.658, "b": 4.343, "c": 7.719, "beta": 109.2}, "sites": [["Sn", "2m", 0.2566, 0, 0.7606], ["Sn", "2n", 0.253, 0.5, 0.242], ["Bi", "1a", 0, 0, 0], ["Sb", "1e", 0.5, 0.5, 0], ["Te", "1f", 0, 0.5, 0.5], ["Te", "1g", 0.5, 0, 0.5]], "relaxed_in": "r²SCAN+rVV10", "starting_structure": "a calculated one from the Alexandria database"}, "ground_state": {"method": "r²SCAN+rVV10", "program": "dft", "energy_above_hull_meV_per_atom": 63, "magnetic_order": "none"}, "notes_on_the_results": {"notes": ["The plasma frequency is 6.93 eV along b, 6.66 at 18° from the normal to the bc plane and 6.09 at 18° from c, with a root mean square of 6.57. On their own k-mesh, these sums have 0.60 states per eV and atom at the Fermi level.", "The resistivity times λ is 10.6 × 10⁻¹⁶ Ω m² along b, 10.9 at 11° from the normal to the bc plane and 12.4 at 11° from c, with a harmonic mean of 11.2."]}, "run_times": {"this_property": ["r²SCAN+rVV10 single point with band energies, 17 runs (8 atoms, 200 k-points): from 11 s (bands at 320 k-points) to 72 s (bands at 2,310 k-points) on 16 vCPUs (AMD EPYC), summing to 10 min.", "BoltzTraP2, band interpolation and Boltzmann transport, 4 runs (8 atoms, 4 bands): from 7 s (100 irreducible k-points) to 24 s (1,744 irreducible k-points) on 4 vCPUs (AMD EPYC), summing to 47 s.", "BoltzTraP2, band interpolation and Boltzmann transport, 2 runs (8 atoms, 4 bands): 71 s (4,992 irreducible k-points) and 10 min (13,856 irreducible k-points) on 32 vCPUs.", "Together these used 8.9 vCPU-hours."]}}